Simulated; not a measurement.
{"formula": "K3Y(PO4)2", "space_group": "P-3m1", "property": "refractive index and optical absorption", "method": {"name": "r²SCAN by independent particles, moved to HSE06's gap, without excitons, local fields, phonons or spin–orbit coupling", "program": "dft", "known_error": "In our tests on 54 crystals with direct gaps over 1.2 eV, it missed the refractive index measured below the gap by 3% on average, while Abbe numbers were about a quarter too high, and absorption near the edge was often only half the measured."}, "notes": ["The onsets share the error of HSE06's gap. In our tests on 19 crystals other than halides to which it gave over 6 eV, HSE06 missed the measured gap, mostly an edge of absorption, by 0.65 eV on average, and was usually too narrow.", "The remaining notes are on the crystal's structure and ground state.", "The gap in r²SCAN is typically 20 to 30% too narrow, by our tests."], "values": {"refractive_index_at_long_wavelengths": 1.61, "electronic_permittivity": 2.58, "refractive_index_at_589_nm": 1.62, "birefringence_at_long_wavelengths": 0.004, "birefringence_at_589_nm": 0.004, "abbe_number": 66, "onset_of_direct_absorption_at_1_per_μm_eV": 7.02, "onset_above_band_gap_eV": 0.28, "onset_of_direct_absorption_at_10_per_μm_eV": 7.52, "direct_absorption_at_589_nm_per_μm": 0, "efficiency_of_an_ideal_solar_cell_0.5_μm_thick_by_direct_absorption_percent": 0.0}, "structure": {"cell": {"a": 5.657, "c": 7.562}, "sites": [["K", "1a", 0, 0, 0], ["K", "2d", "1/3", "2/3", 0.2819], ["Y", "1b", 0, 0, 0.5], ["P", "2d", "1/3", "2/3", 0.7476], ["O", "2d", "1/3", "2/3", 0.9461], ["O", "6i", 0.1853, 0.8147, 0.6724]], "relaxed_in": "r²SCAN", "starting_structure": "a calculated one, made by putting other elements into a structure from the Materials Project or the Crystallography Open Database and relaxing it with the learned potential PET-OMat"}, "ground_state": {"method": "r²SCAN", "program": "dft", "energy_above_hull_meV_per_atom": 21, "magnetic_order": "none"}, "notes_on_the_results": {"notes": ["Every transition is moved up by 1.02 eV, which makes the least direct gap 6.86 eV, as in HSE06. The band gap in HSE06 is 6.74 eV, and without phonons nothing is absorbed between the two.", "The transition across r²SCAN's least direct gap, at Γ, is weak: its Kane energy 2|p|²/m is 0.39 eV, as a mean over polarisations (0.59 across c and 0.00 along c). That is summed over the 2 transitions within about 0.03 eV of the lowest. The first transition at that point whose mean Kane energy is 1 eV or more lies 0.17 eV higher.", "Some polarisation reaches 1 per μm at 7.00 eV, and at 7.22 eV all of them do, a spread of 0.21 eV. By axis, it is first reached at 7.00 eV across c and 7.22 eV along c.", "Up to 14 eV, the mean ε₂, smoothed by 0.1 eV, has 5 peaks, of which the lowest in energy and the most prominent are 2.0 at 8.1 eV, 3.1 at 10.1 eV, 2.8 at 11.2 eV and 2.6 at 11.9 eV.", "The remaining notes are on the crystal's structure and ground state.", "The crystal lies 21 meV per atom above another structure of this formula, one built by analogy with a form of K₃HoP₂O₈, in space group P2_1/m."]}, "run_times": {"this_property": ["HSE06 single point with band energies (14 atoms, 36 k-points, bands at 3 k-points): 20 s on 16 vCPUs (AMD EPYC).", "r²SCAN single point with independent-particle optics (14 atoms, 100 k-points, 101 bands, k·p interpolation between the k-points): 31 s on 4 vCPUs (AMD EPYC).", "r²SCAN single point with independent-particle optics (14 atoms, 100 k-points, 1 k-point for the optics, 36 empty bands): 11 s on 4 vCPUs (AMD EPYC).", "Together these used 8.1 vCPU-minutes."]}}